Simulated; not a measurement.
{"kind": "a ferroelectric domain wall's energy and its barrier to moving", "material": "AlN", "phase": "wurtzite (P6₃mc), whose non-polar parent has flat hexagonal layers. That phase is assumed, and needn't be the stable one, nor switch in practice", "condition": "a bulk crystal strained across its polar axis, by −3% in both directions, with c relaxed, as in a film", "wall": "180° wall on (21-30), an IDB* with a kink every 2½ cells, whose step moves those kinks", "method": "Plane-wave PAW DFT at 0 K, with no applied field and no zero-point energy, in our DFT code, whose builds are named with the runs below. The main method is r²SCAN+rVV10, on whose forces the structures were relaxed. The periodic cell has 108 sites and two walls, and is 27 Å long. Its first two vectors are the single domain's, and its third was free, under that domain's own stress, so that the energies are enthalpies. The two domains were joined at a plane and relaxed, from 3 starts. The learned potential PET-MAD then relaxed 15 shaken or shifted copies of one wall, and found no other low form that passed our tests. The step is a climbing elastic band of 7 images, on which one wall moves by 0.99 Å to its next like place, everywhere at once. PET-MAD relaxed 4 starting paths, and DFT 2 of them, with steps that the potential proposed. All that was done again in r²SCAN and PBEsol, each from its own relaxed crystal. The values in LDA and HSE06 are single points on the main method's structures, stretched to each one's own lattice, which tend to agree better than separate relaxations would. Our DFT code's energies are on a 4×3×1 k-mesh through Γ, where the relaxations had it shifted, at a cutoff of 540 eV (510 in HSE06). Its search for lower electronic states was on for each of those points, which were closed shells, without spin. A real wall moves far more easily, by small nuclei and with the help of heat.", "numerical_checks": "In a few early wurtzites and PbTiO₃, VASP's wall energies and barriers on the same structures lay within 3% of these. In 19 walls a search three times as wide changed no energy by over 0.1%, and lowered no barrier by over 3.4 mJ/m² (7%). In short cells of 17 wurtzites and PbTiO₃ the RPA's wall energies lay 3 to 14% over r²SCAN's, and its barriers within 9%. In AgI, CuI and CuBr its energies were 25 to 290% higher, and its barriers up to 41%. In nine fluorites its energies lay within 3%, but for the Pbca wall's, which were about 10 mJ/m² (35 to 71%) lower, and its barriers were up to 54% higher. In longer cells GaN's values moved by under 1%, and the energy and barrier of PbTiO₃'s 90° wall by 1.5 and 11%.", "series": ["The 180° wall on (21-30), an IDB* with a kink every 2½ cells, whose step moves those kinks, in bulk AlN that is strained across its polar axis, changing the biaxial strain"], "lab_check": "No measured barrier or binding energy was found, nor any directly measured wall energy, so those are unchecked. The main method met five of six marks on walls' structure and gap, which were set beforehand. At GaN's (10-10) wall one domain's Ga layers lie 7.5 pm along c from the other's N layers, against a measured 8 ± 1 (7% less), and the wall expands by 4.7 pm, against 0 ± 4, which is the miss (1.7% of the planes' spacing; Labat et al., doi:10.1021/acsnano.5b03857). That plane is lower than (11-20), as is seen. The gap there is unchanged within 0.4%, where luminescence suggests a fall of 0.55% (arXiv:1607.04036). That met its mark only barely, so small changes of a gap shouldn't be trusted. In GaN with 31% Sc, the steps between facing columns are 2% larger for the metals, and 15% smaller for N, than those imaged in a film that its authors modelled at that share (arXiv:2312.08645).", "wall_energy_mJ_per_m2": {"r²SCAN+rVV10": 335.9, "r²SCAN": 318.5, "PBEsol": 333.1, "LDA": 350.7, "HSE06": 324.2}, "barrier_to_one_step_mJ_per_m2": {"r²SCAN+rVV10": 274.8, "r²SCAN": 273.3, "PBEsol": 254.5, "LDA": 269.0, "HSE06": 271.3}, "agreement": "The methods agree on the sign of the wall's energy, and span 9% of the largest value. The methods agree on the sign of the barrier, and span 7% of the largest value.", "frame": "The wall lies in the xy plane, with the domain A above it and B below, and a step moves it upwards, so that B grows. From the non-polar parent, A's cations are shifted against its anions towards +x, and B's towards −x, and at a 90° wall both towards +z as well. A row is a line of atoms along x.", "in_r²SCAN+rVV10": {"single_domain": {"lattice_Å": {"a": 3.011, "c": 5.051}, "tensile_stress_GPa": {"a": -16.6, "c": 0.0}, "change_of_polarisation_as_the_wall_passes_by_Berry_phases_µC_per_cm2": 299.5}, "expansion_across_the_wall_pm": 3, "offset_of_A's_cation_lattice_from_B's_along_x_and_y_pm": [74, 0], "rows_across_the_wall": {"columns": "element, height above the wall (Å), shift along x (Å) from the middle of its three anions in the basal plane and the two along c", "rows": ["Al -6.2 -0.639", "Al -5.6 -0.639", "Al -5.3 -0.639", "Al -4.6 -0.637", "Al -4.3 -0.642", "Al -3.6 -0.640", "Al -3.3 -0.642", "Al -2.6 -0.644", "Al -2.3 -0.647", "Al -1.6 -0.647", "Al -1.3 -0.523", "Al -0.7 -0.525", "Al -0.3 -0.527", "Al 0.3 0.527", "Al 0.7 0.525", "Al 1.3 0.523", "Al 1.6 0.647", "Al 2.3 0.647", "Al 2.6 0.644", "Al 3.3 0.642", "Al 3.6 0.640", "Al 4.3 0.642", "Al 4.6 0.637", "Al 5.3 0.639", "Al 5.6 0.639", "Al 6.2 0.639", "Al 6.6 0.639"]}, "bonds_and_charges": {"about": "An ion's neighbours are the counter-ions within 1.27 times the mean of its three shortest bonds.", "in_a_domain": {"Al": {"ions_by_number_of_neighbours": {"4": 2}, "shortest_mean_longest_bond_Å": [1.852, 1.861, 1.887], "least_and_most_Bader_charge": [2.5, 2.5]}, "N": {"least_and_most_Bader_charge": [-2.5, -2.5]}}, "within_2.9_Å_of_the_wall": {"Al": {"ions_by_number_of_neighbours": {"4": 12}, "shortest_mean_longest_bond_Å": [1.816, 1.851, 1.903], "least_and_most_Bader_charge": [2.5, 2.51]}, "N": {"least_and_most_Bader_charge": [-2.51, -2.5]}}, "the_same_at_the_top_of_the_step": {"Al": {"ions_by_number_of_neighbours": {"3": 1, "4": 10}, "shortest_mean_longest_bond_Å": [1.798, 1.847, 1.946], "least_and_most_Bader_charge": [2.49, 2.51]}, "N": {"least_and_most_Bader_charge": [-2.52, -2.48]}}}, "step": {"wall's_area_in_the_cell_Å2": 40.2, "images'_energies_meV": [0, 346, 690, 545, 690, 473, 117, 1, 0], "share_of_the_step's_dipole_by_formal_charges": [0.0, 0.14, 0.32, 0.5, 0.68, 0.82, 0.93, 1.0, 1.0], "furthest_move": "Al, by 0.73 Å", "order": "The cell's 2 moving rows go one after another.", "field_that_would_tilt_every_image_below_the_start_to_first_order_MV_per_cm": 34.0}}, "in_r²SCAN": {"lattice_Å": {"a": 3.014, "c": 5.056}, "tensile_stress_GPa": {"a": -16.5, "c": 0.0}, "change_of_polarisation_as_the_wall_passes_by_Berry_phases_µC_per_cm2": 298.6}, "in_PBEsol": {"lattice_Å": {"a": 3.02, "c": 5.067}, "tensile_stress_GPa": {"a": -15.2, "c": 0.0}, "change_of_polarisation_as_the_wall_passes_by_Berry_phases_µC_per_cm2": 297.9}, "band_edges": {"about": "On the k-mesh, with the potentials lined up in the middles of the domains.", "r²SCAN+rVV10": {"gap_of_a_single_domain_eV": 5.313, "gap_of_the_cell_with_walls_eV": 5.33, "shifts_of_its_valence_and_conduction_edges_eV": [-0.03, -0.01]}, "HSE06": {"gap_of_a_single_domain_eV": 6.074, "gap_of_the_cell_with_walls_eV": 6.086, "shifts_of_its_valence_and_conduction_edges_eV": [-0.02, -0.01]}}, "structure_in_r²SCAN+rVV10": {"about": "The atoms within 5.5 Å of the plane where the domains were joined, in Å.", "cell": [[5.051, 0.0, 0.0], [0.0, 7.965, 0.0], [0.0, 2.839, 26.667]], "atoms": ["Al 2.077 4.553 -5.271", "N 0.190 4.552 -5.272", "Al -0.447 0.000 -4.609", "N 2.715 0.001 -4.610", "Al 2.075 1.709 -4.288", "N 0.190 1.709 -4.286", "Al -0.449 5.120 -3.629", "N 2.715 5.118 -3.628", "Al 2.075 6.823 -3.301", "N 0.189 6.825 -3.296", "Al -0.452 2.275 -2.640", "N 2.722 2.281 -2.646", "Al 2.072 3.979 -2.311", "N 0.196 3.976 -2.316", "Al -0.455 7.401 -1.647", "N 2.726 7.396 -1.655", "Al 2.085 1.125 -1.370", "N 0.182 1.126 -1.364", "Al -0.443 4.582 -0.701", "N 2.712 4.572 -0.699", "Al 2.082 6.244 -0.372", "N 0.188 6.253 -0.369", "Al 0.282 1.721 0.374", "N 2.176 1.712 0.371", "Al 2.807 3.383 0.702", "N -0.348 3.393 0.700", "Al 0.279 6.840 1.372", "N 2.182 6.839 1.366", "Al 2.819 0.564 1.649", "N -0.362 0.569 1.657", "Al 0.292 3.986 2.312", "N 2.168 3.989 2.317", "Al 2.816 5.690 2.641", "N -0.358 5.684 2.647", "Al 0.289 1.141 3.302", "N 2.175 1.140 3.298", "Al 2.813 2.845 3.630", "N -0.351 2.847 3.628", "Al 0.289 6.256 4.290", "N 2.174 6.256 4.288", "Al 2.811 7.965 4.611", "N -0.351 7.964 4.611", "Al 0.287 3.413 5.271", "N 2.174 3.414 5.272"]}, "run_times": ["r²SCAN+rVV10 relaxation of the unit cell in our DFT code, with starts or steps proposed by the learned potential PET-MAD, and its Berry phases, 2 runs (4 atoms): 26 to 32 s each on 8 vCPUs (AMD EPYC).", "r²SCAN+rVV10 relaxations and elastic bands of a clean wall in our DFT code, with starts or steps proposed by the learned potential PET-MAD (108 atoms): 1,569 s on 8 vCPUs (AMD EPYC).", "r²SCAN+rVV10 single points in our DFT code, with a search for lower electronic states (108 atoms): 133 s on 8 vCPUs (AMD EPYC).", "LDA relaxation of the unit cell in our DFT code, with starts or steps proposed by the learned potential PET-MAD, and its Berry phases, 2 runs (4 atoms): 17 to 19 s each on 8 vCPUs (AMD EPYC).", "LDA single points in our DFT code, with a search for lower electronic states (108 atoms): 49 s on 8 vCPUs (AMD EPYC).", "HSE06 relaxation of the unit cell in our DFT code, with starts or steps proposed by the learned potential PET-MAD, 2 runs (4 atoms): 19 to 21 s each on 8 vCPUs (AMD EPYC).", "HSE06 single points in our DFT code, with a search for lower electronic states (108 atoms): 31 s on one H200.", "r²SCAN relaxation of the unit cell in our DFT code, with starts or steps proposed by the learned potential PET-MAD, and its Berry phases, 2 runs (4 atoms): 22 to 29 s each on 8 vCPUs (AMD EPYC).", "r²SCAN relaxations and elastic bands of a clean wall in our DFT code, with starts or steps proposed by the learned potential PET-MAD (108 atoms): 1,173 s on 8 vCPUs (AMD EPYC).", "r²SCAN single points in our DFT code, with a search for lower electronic states (108 atoms): 90 s on 8 vCPUs (AMD EPYC).", "PBEsol relaxation of the unit cell in our DFT code, with starts or steps proposed by the learned potential PET-MAD, and its Berry phases, 2 runs (4 atoms): 20 to 30 s each on 8 vCPUs (AMD EPYC).", "PBEsol relaxations and elastic bands of a clean wall in our DFT code, with starts or steps proposed by the learned potential PET-MAD (108 atoms): 924 s on 8 vCPUs (AMD EPYC).", "PBEsol single points in our DFT code, with a search for lower electronic states (108 atoms): 52 s on 8 vCPUs (AMD EPYC)."]}